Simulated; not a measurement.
{"formula": "CaMoB3", "space_group": "P2_1/m", "property": "electric field gradients and quadrupole couplings", "method": {"name": "r²SCAN", "program": "dft", "known_error": "In our tests on 74 crystals, 83 quadrupole couplings of various elements lay typically 10% from the measured ones, and within 25% four times in five, though small ones can be far off."}, "notes": ["The gradients are for atoms at rest. Vzz is the tensor's principal value of largest size. A coupling is the size of eQVzz/h, for the isotope's tabulated quadrupole moment Q (Stone, IAEA, INDC(NDS)-0833, 2021). A site's number counts its element's sites in the structure's order."], "caution": "Some of these results are doubtful; see the notes after them.", "values": {"sites": {"Ca": {"Vzz_1e21_V_per_m2": -3.04, "asymmetry": 0.27, "isotope": "43Ca", "quadrupole_coupling_size_MHz": 3.0, "highest_NQR_line_MHz": 0.638}, "Mo": {"Vzz_1e21_V_per_m2": 5.58, "asymmetry": 0.64, "isotope": "95Mo", "quadrupole_coupling_size_MHz": 2.97, "highest_NQR_line_MHz": 0.834}, "B1": {"Vzz_1e21_V_per_m2": 1.47, "asymmetry": 0.05, "Vzz_axis": "at 74° to its shortest bond (to B)", "isotope": "11B", "quadrupole_coupling_size_MHz": 1.45, "highest_NQR_line_MHz": 0.723}, "B2": {"Vzz_1e21_V_per_m2": -0.31, "asymmetry": 0.46, "Vzz_axis": "at 19° to its shortest bond (to B)", "isotope": "11B", "quadrupole_coupling_size_MHz": 0.306, "highest_NQR_line_MHz": 0.158}, "B3": {"Vzz_1e21_V_per_m2": -0.32, "asymmetry": 0.8, "Vzz_axis": "at 18° to its shortest bond (to B)", "isotope": "11B", "quadrupole_coupling_size_MHz": 0.31, "highest_NQR_line_MHz": 0.171}}}, "structure": {"cell": {"a": 5.482, "b": 3.1, "c": 6.95, "beta": 102.84}, "sites": [["Ca", "2e", 0.1693, 0.25, 0.207], ["Mo", "2e", 0.315, 0.25, 0.7157], ["B", "2e", 0.566, 0.25, 0.033], ["B", "2e", 0.5885, 0.25, 0.5077], ["B", "2e", 0.9165, 0.25, 0.5085]], "relaxed_in": "r²SCAN", "starting_structure": "a calculated one, made by putting other elements into a structure from the Materials Project or the Crystallography Open Database and relaxing it with the learned potential PET-OMat"}, "ground_state": {"method": "r²SCAN", "program": "dft", "energy_above_hull_meV_per_atom": 4, "magnetic_order": "none"}, "notes_on_the_results": {"notes": ["By Löwdin's projections, B1's p orbital along the axis of Vzz holds 0.79 electrons, and the two across it 0.91 each on average; B2's p orbital along the axis of Vzz holds 0.87 electrons, and the two across it 0.84 each on average; B3's p orbital along the axis of Vzz holds 0.87 electrons, and the two across it 0.85 each on average. These counts move charge from anions to cations, so they compare only between sites with like neighbours, and to about 0.03 electron. In our tests an imbalance of under 0.2 electron followed the gradient poorly.", "At Ca and Mo, a coarser mesh of k-points may change the gradient by up to a quarter, or by 0.04 × 10²¹ V/m² where it is small."]}, "run_times": {"this_property": ["r²SCAN single point with electric field gradients, 2 runs (10 atoms): 14 s (1,620 k-points) and 21 s (3,366 k-points) on 16 vCPUs (AMD EPYC).", "r²SCAN single point (10 atoms, 770 k-points): 9 s on 16 vCPUs (AMD EPYC).", "Together these used 12 vCPU-minutes."]}}